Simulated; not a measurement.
{"formula": "CaSbS2F", "space_group": "P4/nmm", "property": "phonon spectrum", "method": {"name": "harmonic phonons by finite displacements in r²SCAN+rVV10", "program": "Our DFT code for the forces and phonopy 4.13 for the interpolation, with our own scripts for the force constants and sums", "known_error": "In our tests of r²SCAN, 11 of 136 crystals with a measured structure had an imaginary mode, and in 7 crystals whose lowest mode was at 20i to 73i cm⁻¹, VASP's lay within 9 cm⁻¹ of it."}, "notes": ["The force constants are from frozen waves at 6 distinct wavevectors, on a superlattice that is at least 7 Å across.", "The zone's boundary is listed only where a wave doubles the cell.", "In a metal an imaginary mode can depend on the functional: in our test on a compound without moments, one of about 70i cm⁻¹ in r²SCAN was a real 75 in PBEsol.", "The k-points can move a metal's low modes far: in our tests a denser mesh raised one by half in one metal, and made a large imaginary one real in another.", "The dispersion's lines are in the reciprocal axes of the conventional cell, and run from Γ up to the wave that doubles the primitive cell. A point with * is interpolated, which is least sure for the lowest branches, and can make a real mode imaginary. On a superlattice under 10 Å across, a low mode with * can be off by half or more, as one was in our test of HfVGe. Without the LO–TO splitting, its longitudinal modes may be too low at ζ = 0, and any interpolated point is less sure.", "A negative frequency is an imaginary one.", "The values leave out spin–orbit coupling."], "caution": "Some of these results are doubtful; see the notes after them.", "structure": {"origin_choice": 2, "cell": {"a": 3.861, "c": 13.556}, "sites": [["Ca", "2c", 0.25, 0.25, 0.0981], ["Sb", "2c", 0.25, 0.25, 0.6381], ["S", "2c", 0.25, 0.25, 0.3815], ["S", "2c", 0.25, 0.25, 0.8147], ["F", "2a", 0.75, 0.25, 0]], "relaxed_in": "r²SCAN+rVV10", "starting_structure": "a calculated one, made by putting other elements into a structure from the Materials Project or the Crystallography Open Database and relaxing it with the learned potential PET-OMat"}, "values": {"has_imaginary_modes": true, "most_imaginary_frequency_cm-1": -189, "most_imaginary_at": "M", "highest_frequency_cm-1": 420, "optical_frequencies_at_gamma_cm-1": [-156, -156, -154, -154, 39, 39, 65, 65, 78, 98, 127, 127, 149, 169, 180, 180, 206, 206, 252, 255, 255, 255, 298, 337, 337, 399, 416], "frequencies_at_zone_boundary_cm-1": {"M": [-189, -189, -130, -130, 86, 86, 97, 97, 107, 107, 125, 125, 157, 157, 169, 169, 195, 195, 197, 197, 209, 209, 268, 268, 279, 279, 337, 337, 383, 383], "A": [-188, -188, -130, -130, 86, 86, 98, 98, 107, 107, 127, 127, 155, 155, 169, 169, 195, 195, 197, 197, 209, 209, 268, 268, 279, 279, 336, 336, 383, 383], "Z": [-156, -156, -154, -154, 16, 16, 34, 34, 45, 59, 66, 66, 116, 127, 127, 161, 168, 180, 180, 206, 206, 252, 255, 255, 255, 337, 337, 358, 401, 418], "X": [79, 79, 86, 86, 110, 110, 141, 141, 153, 153, 162, 162, 169, 169, 223, 223, 236, 236, 241, 241, 259, 259, 271, 271, 294, 294, 320, 320, 372, 372], "R": [79, 79, 88, 88, 103, 103, 145, 145, 153, 153, 162, 162, 169, 169, 222, 222, 236, 236, 241, 241, 259, 259, 272, 272, 294, 294, 320, 320, 372, 372]}, "dispersion_cm-1": {"(ζ, 0, 0)": {"ζ = 0": [-156, -156, -154, -154, 0, 0, 0, 39, 39, 65, 65, 78, 98, 127, 127, 149, 169, 180, 180, 206, 206, 252, 255, 255, 255, 298, 337, 337, 399, 416], "ζ = 1/4*": [-39, -38, 53, 68, 71, 92, 95, 95, 128, 132, 144, 146, 150, 154, 162, 168, 179, 192, 195, 197, 236, 240, 254, 264, 286, 290, 324, 333, 385, 393], "ζ = 1/2": [79, 79, 86, 86, 110, 110, 141, 141, 153, 153, 162, 162, 169, 169, 223, 223, 236, 236, 241, 241, 259, 259, 271, 271, 294, 294, 320, 320, 372, 372]}, "(ζ, ζ, 0)": {"ζ = 0": [-156, -156, -154, -154, 0, 0, 0, 39, 39, 65, 65, 78, 98, 127, 127, 149, 169, 180, 180, 206, 206, 252, 255, 255, 255, 298, 337, 337, 399, 416], "ζ = 1/4*": [-48, 38, 62, 70, 74, 91, 99, 111, 125, 131, 142, 161, 162, 165, 174, 188, 190, 194, 194, 212, 233, 239, 241, 276, 281, 282, 311, 350, 378, 381], "ζ = 1/2": [-189, -189, -130, -130, 86, 86, 97, 97, 107, 107, 125, 125, 157, 157, 169, 169, 195, 195, 197, 197, 209, 209, 268, 268, 279, 279, 337, 337, 383, 383]}, "(0, 0, ζ)": {"ζ = 0": [-156, -156, -154, -154, 0, 0, 0, 39, 39, 65, 65, 78, 98, 127, 127, 149, 169, 180, 180, 206, 206, 252, 255, 255, 255, 298, 337, 337, 399, 416], "ζ = 1/4*": [-156, -156, -154, -154, 11, 11, 28, 37, 37, 66, 66, 70, 111, 127, 127, 155, 168, 180, 180, 206, 206, 250, 255, 255, 255, 328, 337, 337, 399, 420], "ζ = 11/24*": [-156, -156, -154, -154, 16, 16, 34, 34, 44, 60, 66, 66, 116, 127, 127, 161, 168, 180, 180, 206, 206, 252, 255, 255, 255, 337, 337, 357, 401, 418], "ζ = 1/2": [-156, -156, -154, -154, 16, 16, 34, 34, 45, 59, 66, 66, 116, 127, 127, 161, 168, 180, 180, 206, 206, 252, 255, 255, 255, 337, 337, 358, 401, 418]}}, "density_of_states": {"bin_width_cm-1": 25, "percent_of_modes": [0, 2, 5, 8, 7, 10, 10, 10, 8, 7, 7, 6, 3, 5, 2, 5, 0], "percent_imaginary": 5.8}, "mean_frequency_cm-1": null, "zero_point_energy_meV_per_atom": null, "vibrational_entropy_J_per_K_mol_atoms": null, "isochoric_heat_capacity_J_per_K_mol_atoms": null}, "ground_state": {"method": "r²SCAN+rVV10", "program": "our DFT code", "energy_above_hull_meV_per_atom": 4, "magnetic_order": "none"}, "notes_on_the_results": {"notes": ["No Born charges could be had, so the LO–TO splitting is left out near Γ, and the top of each band of modes may be too low. So may the highest frequency, and any gap between the bands may be too wide or not be real.", "There are imaginary modes at 4 of the 6 wavevectors that were calculated. The lowest calculated mode is 189i cm⁻¹ at M. It has 79% of its kinetic energy on S and 21% on Sb, and moves the atoms mostly perpendicular to c. S moves furthest. So the crystal, as calculated, would distort at 0 K, unless zero-point motion prevents it. Heat can make such a structure stable, which harmonic phonons can't show.", "The sums over the modes don't count as values, since they need every mode to be real. With every imaginary mode, which is 5.8% of all, taken as a real one of the same size, the sums over the zone give a mean frequency of 190 cm⁻¹, a zero-point energy of 35.4 meV per atom, and at 298 K an entropy of 31.9 and a heat capacity of 23.0 J/(K·mol of atoms). The lowest gap in the spectrum runs from 358 to 372 cm⁻¹.", "It's calculated as a metal, without LO–TO splitting, so if the real crystal has a gap, the top of each band of modes may be too low.", "The remaining notes are on the crystal's structure and ground state.", "In r²SCAN+rVV10, a gap as narrow as this crystal's is often half the real one, or less."]}, "run_times": {"this_property": ["Our DFT code, r²SCAN+rVV10 single point (10 atoms, 256 k-points): 15 s on 4 vCPUs (AMD EPYC).", "Our DFT code, r²SCAN+rVV10 single point, 31 runs: from 11 s (10 atoms, 256 k-points) to 25 s (20 atoms, 128 k-points) on 16 vCPUs (AMD EPYC), summing to 9.6 min.", "phonopy, phonon spectrum and thermal properties from given force constants (10 atoms): 2 s on 4 vCPUs (AMD EPYC).", "phonopy, phonon density of states from given force constants (10 atoms): 2 s on 4 vCPUs (AMD EPYC).", "phonopy, phonon dispersion from given force constants (10 atoms): 2 s on 4 vCPUs (AMD EPYC).", "Together these used 2.6 vCPU-hours."]}}